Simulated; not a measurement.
{"formula": "Rb5InPb8", "space_group": "R-3m", "property": "refractive index and optical absorption", "method": {"name": "r²SCAN with spin–orbit coupling, by independent particles, with the shift that would give HSE06's gap without the coupling, and without excitons, local fields or phonons", "program": "dft", "known_error": "In our tests it missed 15 measured gaps of compounds of Tl, Pb or Bi by 0.4 eV on average, mostly too low, and eight refractive indices were 4% too high."}, "notes": ["Each transition is smeared by 0.1 eV, which limits how well an onset is placed.", "The remaining notes are on the crystal's structure and ground state.", "Without spin–orbit coupling, the gap in r²SCAN of a compound of Pb, Bi or Po can be far wider than the real one, as it is in PbTe and Bi₂Te₃."], "structure": {"cell": {"a": 7.095, "c": 38.79}, "sites": [["Rb", "3a", 0, 0, 0], ["Rb", "6c", 0, 0, 0.181], ["Rb", "6c", 0, 0, 0.2798], ["In", "3b", 0, 0, 0.5], ["Pb", "6c", 0, 0, 0.3747], ["Pb", "18h", 0.157, 0.843, 0.5645]], "relaxed_in": "r²SCAN", "starting_structure": "a calculated one from the Materials Cloud three-dimensional crystals database, as copied in the data set Massive Atomic Diversity"}, "values": {"refractive_index_at_long_wavelengths": 5.04, "electronic_permittivity": 25.4, "refractive_index_at_589_nm": 2.95, "refractive_index_at_589_nm_by_polarisation": {"across c": 2.42, "along c": 3.93}, "birefringence_at_long_wavelengths": 1.121, "birefringence_at_589_nm": 1.505, "abbe_number": null, "onset_of_direct_absorption_at_1_per_μm_eV": 0.47, "onset_above_band_gap_eV": 0.0, "onset_of_direct_absorption_at_10_per_μm_eV": 0.65, "direct_absorption_at_589_nm_per_μm": 51, "efficiency_of_an_ideal_solar_cell_0.5_μm_thick_by_direct_absorption_percent": 13.2}, "ground_state": {"method": "r²SCAN", "program": "dft", "energy_above_hull_meV_per_atom": 0, "magnetic_order": "none"}, "notes_on_the_results": {"notes": ["Every transition is moved up by 0.08 eV, which without the coupling would make the least direct gap 0.41 eV, as in HSE06. The coupling widens r²SCAN's least direct gap by 0.06 eV, to 0.39 eV, which the shift makes 0.47 eV. It widens r²SCAN's band gap by 0.09 eV, and the same change turns the 0.38 eV in HSE06 into 0.47 eV.", "Some polarisation reaches 1 per μm at 0.47 eV, and at 0.60 eV all of them do, a spread of 0.13 eV. By axis, it is first reached at 0.47 eV across c and 0.60 eV along c.", "Up to 7 eV, the mean ε₂, smoothed, has peaks of 23 at 0.8 eV and 26 at 1.3 eV.", "Light of 589 nm lies above the direct gap, so the index there is the real part of a complex one, which we haven't tested and which can change fast with the wavelength. The mean index doesn't rise from 656 nm to 486, where it is 3.03 and 2.58, so it has no Abbe number.", "Sunlight (AM1.5G) offers 66.8 mA/cm² above the band gap of 0.47 eV, of which a film 500 nm thick on a mirror, with no reflection at its front, absorbs 66.7. With only the radiative loss of a perfect absorber with that gap, a film's efficiency would be 13.2%.", "Without the coupling, by the same functional and shift, absorption would reach 1 per μm at 0.42 eV, which is 0.04 eV above its band gap of 0.38 eV; the spread between polarisations would be 0.22 eV; at 589 nm the absorption would be 55 per μm and the index 2.68; a film's efficiency would be 8.5%.", "The onsets share the error of HSE06's gap. In our tests on 27 semiconductors to which it gave under 1 eV, HSE06 missed the measured gap by 0.2 eV on average."]}, "run_times": {"this_property": ["r²SCAN single point, 2 runs (14 atoms): 11 s (25 k-points) and 22 s (81 k-points) on 4 vCPUs (AMD EPYC).", "r²SCAN single point with band energies (14 atoms, 49 k-points, bands at 36 k-points): 12 s on 16 vCPUs (AMD EPYC).", "r²SCAN single point with band energies (14 atoms, 49 k-points, bands at 10 k-points): 16 s on 4 vCPUs (AMD EPYC).", "HSE06 single point (14 atoms, 32 k-points): 19 s on 32 vCPUs (AMD EPYC).", "r²SCAN+SOC single point with band energies (14 atoms, 32 k-points, with a search for the band edges over many further k-points): 32 s on 16 vCPUs (AMD EPYC).", "r²SCAN+SOC ground state and band symmetries (14 atoms, 4×4×4 k-mesh): 2.2 min on 16 vCPUs (AMD EPYC).", "r²SCAN+SOC single point with independent-particle optics (14 atoms, 49 k-points, 1,323-point k-mesh for the optics, 188 empty bands): 35 min on 32 vCPUs (AMD EPYC).", "r²SCAN single point with independent-particle optics (14 atoms, 49 k-points, 1,323-point k-mesh for the optics, 94 empty bands): 3.1 min on 16 vCPUs (AMD EPYC).", "r²SCAN single point with independent-particle optics (14 atoms, 64 k-points, 94 empty bands): 8.2 min on 4 vCPUs (AMD EPYC).", "Together these used 21 vCPU-hours."]}}